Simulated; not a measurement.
{"formula": "Ga4Al2O9", "space_group": "P-3c1", "property": "Bader charges", "method": {"name": "r²SCAN, with Bader's analysis of the density", "program": "our DFT code", "known_error": "In our tests on over 100 crystals, our DFT code's and VASP's mean charges of an element differed by 0.01 e in the median, and by about 0.3 e at most, in perchlorates, where our DFT code's match a calculation with all the electrons."}, "notes": ["A Bader charge is not an oxidation state: in a salt it's usually smaller, and in an alloy it also counts how the atoms share the space.", "Our own script averages the atoms' charges, and gives any maximum of the density on a bond between two like atoms of a non-metal or metalloid to those atoms.", "The remaining notes are on the crystal's structure and ground state.", "The gap in r²SCAN is typically 20 to 30% too narrow, by our tests."], "values": {"mean_charges_e": {"Ga": 2.01, "Al": 2.59, "O": -1.47}, "mean_basin_volumes_Å3": {"Ga": 7.0, "Al": 3.2, "O": 11.6}}, "structure": {"cell": {"a": 4.91, "c": 13.298}, "sites": [["Ga", "4d", "1/3", "2/3", 0.0228], ["Ga", "4d", "1/3", "2/3", 0.3121], ["Al", "4c", 0, 0, 0.1482], ["O", "6f", 0.2948, 0, 0.25], ["O", "12g", 0.0287, 0.3517, 0.9153]], "relaxed_in": "r²SCAN", "starting_structure": "a calculated one from the Alexandria database"}, "ground_state": {"method": "r²SCAN", "program": "our DFT code", "energy_above_hull_meV_per_atom": 20, "magnetic_order": "none"}, "run_times": {"this_property": ["Our DFT code, r²SCAN single point with Bader charges (30 atoms, 144 k-points): 28 s on 4 vCPUs (AMD EPYC)."]}}